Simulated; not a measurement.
{"formula": "CaBi2O4", "space_group": "Fdd2", "property": "phonon spectrum", "method": {"name": "harmonic phonons by finite displacements in r²SCAN", "program": "Our DFT code for the forces and phonopy 4.13 for the dynamical matrices, with our own scripts for the force constants, their interpolation and the sums", "known_error": "In our tests of r²SCAN, 11 of 136 crystals with a measured structure had an imaginary mode, and in 7 crystals whose lowest mode was at 20i to 73i cm⁻¹, VASP's lay within 9 cm⁻¹ of it. Those tests had phonopy's usual interpolation, and not this one, which hasn't been tested against measurement. It's least sure for the softest sound waves, which it can make too stiff or too soft, above all in layers, chains or molecules."}, "notes": ["The force constants are from frozen waves at 5 distinct wavevectors, on a superlattice that is at least 13 Å across.", "The LO–TO splitting is from Born charges and ε∞ found by perturbation theory in our DFT code with r²SCAN.", "The optical frequencies at Γ are without the shift of the longitudinal modes.", "The zone's boundary is listed only where a wave doubles the cell.", "A negative frequency is an imaginary one.", "Wavevectors q are in the reciprocal axes of the conventional cell. After ≡ comes the shortest equivalent one.", "The vibrations are calculated without spin–orbit coupling, which can shift them with such heavy atoms.", "The remaining notes are on the crystal's structure and ground state.", "The gap in r²SCAN is typically 20 to 30% too narrow, by our tests.", "With spin–orbit coupling a gap in r²SCAN is usually too narrow, so it needn't be nearer the real one than the gap without."], "caution": "Some of these results are doubtful; see the notes after them.", "structure": {"cell": {"a": 11.526, "b": 12.029, "c": 6.681}, "sites": [["Ca", "8a", 0, 0, 0], ["Bi", "16b", 0.0487, 0.2417, 0.7488], ["O", "16b", 0.1299, 0.1657, 0.4911], ["O", "16b", 0.1167, 0.4059, 0.2422]], "relaxed_in": "r²SCAN", "starting_structure": "a calculated one from the Alexandria database"}, "values": {"has_imaginary_modes": true, "most_imaginary_frequency_cm-1": -116, "most_imaginary_at": "q = (1, 0, 0)", "highest_frequency_cm-1": 580, "optical_frequencies_at_gamma_cm-1": [47, 59, 65, 70, 79, 80, 89, 96, 121, 145, 155, 159, 173, 177, 183, 196, 208, 212, 215, 217, 237, 238, 256, 263, 267, 270, 278, 297, 309, 343, 347, 377, 397, 400, 421, 449, 478, 500, 558], "highest_longitudinal_frequency_at_gamma_cm-1": 580, "frequencies_at_zone_boundary_cm-1": {"q = (1, 0, 0)": [-116, -116, 37, 37, 62, 62, 66, 66, 89, 89, 105, 105, 121, 121, 151, 151, 181, 181, 209, 209, 223, 223, 237, 237, 253, 253, 269, 269, 299, 299, 324, 324, 334, 334, 376, 376, 430, 430, 461, 461, 574, 574], "q = (0, 1, 0)": [-95, -95, 41, 41, 62, 62, 67, 67, 88, 88, 111, 111, 119, 119, 178, 178, 183, 183, 198, 198, 213, 213, 221, 221, 237, 237, 261, 261, 299, 299, 317, 317, 359, 359, 383, 383, 429, 429, 498, 498, 553, 553], "q = (1/2, 1/2, 1/2)": [38, 47, 50, 57, 60, 71, 82, 86, 94, 101, 105, 110, 131, 143, 151, 158, 164, 184, 192, 196, 210, 223, 224, 230, 242, 248, 265, 274, 284, 300, 306, 332, 335, 343, 386, 412, 416, 427, 483, 506, 536, 555], "q = (0, 0, 1) ≡ (1, 1, 0)": [54, 54, 59, 59, 61, 61, 82, 82, 98, 98, 108, 108, 150, 150, 167, 167, 179, 179, 201, 201, 208, 208, 232, 232, 234, 234, 270, 270, 303, 303, 306, 306, 341, 341, 376, 376, 397, 397, 516, 516, 548, 548]}, "dispersion_cm-1": {"(ζ, 0, 0)": {"ζ = 0": [0, 0, 0, 47, 65, 70, 76, 79, 80, 89, 96, 125, 145, 159, 160, 177, 178, 183, 196, 208, 212, 217, 237, 238, 252, 263, 266, 270, 278, 297, 308, 335, 343, 347, 377, 397, 419, 421, 449, 478, 558, 580], "ζ = 1/2*": [-38, -18, 35, 35, 41, 58, 64, 82, 83, 87, 100, 119, 124, 139, 145, 170, 180, 188, 194, 206, 221, 223, 236, 240, 247, 267, 267, 269, 282, 296, 302, 314, 350, 357, 377, 378, 426, 430, 449, 474, 564, 579], "ζ = 1": [-116, -116, 37, 37, 62, 62, 66, 66, 89, 89, 105, 105, 121, 121, 151, 151, 181, 181, 209, 209, 223, 223, 237, 237, 253, 253, 269, 269, 299, 299, 324, 324, 334, 334, 376, 376, 430, 430, 461, 461, 574, 574]}, "(0, ζ, 0)": {"ζ = 0": [0, 0, 0, 47, 59, 65, 70, 79, 84, 89, 101, 121, 155, 155, 159, 173, 177, 183, 202, 208, 215, 217, 224, 238, 238, 256, 267, 270, 270, 278, 309, 343, 347, 377, 397, 400, 405, 449, 468, 500, 553, 558], "ζ = 1/2*": [-16, 27, 33, 55, 63, 65, 71, 71, 83, 85, 106, 117, 123, 136, 168, 174, 175, 186, 201, 204, 211, 217, 223, 228, 238, 243, 262, 262, 281, 285, 307, 345, 359, 365, 375, 402, 423, 427, 487, 500, 553, 557], "ζ = 1": [-95, -95, 41, 41, 62, 62, 67, 67, 88, 88, 111, 111, 119, 119, 178, 178, 183, 183, 198, 198, 213, 213, 221, 221, 237, 237, 261, 261, 299, 299, 317, 317, 359, 359, 383, 383, 429, 429, 498, 498, 553, 553]}, "(0, 0, ζ)": {"ζ = 0": [0, 0, 0, 49, 59, 65, 70, 80, 81, 89, 96, 121, 145, 155, 171, 173, 183, 186, 196, 208, 212, 215, 223, 237, 238, 256, 263, 267, 277, 278, 297, 309, 343, 350, 397, 400, 421, 444, 478, 500, 558, 560], "ζ = 1/2*": [45, 50, 59, 61, 66, 72, 79, 80, 95, 99, 108, 109, 138, 139, 145, 168, 171, 185, 196, 202, 208, 209, 231, 238, 242, 242, 265, 270, 287, 297, 301, 322, 341, 342, 390, 407, 413, 425, 503, 514, 530, 542], "ζ = 1": [54, 54, 59, 59, 61, 61, 82, 82, 98, 98, 108, 108, 150, 150, 167, 167, 179, 179, 201, 201, 208, 208, 232, 232, 234, 234, 270, 270, 303, 303, 306, 306, 341, 341, 376, 376, 397, 397, 516, 516, 548, 548]}}, "density_of_states": {"bin_width_cm-1": 40, "percent_of_modes": [2, 13, 12, 6, 11, 13, 9, 8, 6, 4, 5, 1, 4, 4, 1], "percent_imaginary": 1.3}, "mean_frequency_cm-1": null, "zero_point_energy_meV_per_atom": null, "vibrational_entropy_J_per_K_mol_atoms": null, "isochoric_heat_capacity_J_per_K_mol_atoms": null}, "ground_state": {"method": "r²SCAN", "program": "our DFT code", "energy_above_hull_meV_per_atom": 135, "magnetic_order": "none"}, "notes_on_the_results": {"notes": ["For the interpolation, each force constant, apart from the dipoles' part, which is summed by Ewald's method, is shared among its pair's periodic images, with weights that fall as the seventh power of their distance, and the shares are then adjusted to meet Born and Huang's conditions of rotational invariance and zero stress. That leaves the modes at the superlattice's own wavevectors as they were calculated.", "There are imaginary modes at 2 of the 5 wavevectors that were calculated. The lowest calculated mode is 116i cm⁻¹ at the zone-boundary point q = (1, 0, 0). It has 83% of its kinetic energy on O and 16% on Bi. O moves furthest. So the crystal would distort at 0 K, unless zero-point motion prevents it. Heat can make such a structure stable, which harmonic phonons can't show.", "The sums over the modes don't count as values, since they need every mode to be real. With every imaginary mode, which is 1.3% of all, taken as a real one of the same size, the sums over the zone give a mean frequency of 232 cm⁻¹, a zero-point energy of 43.2 meV per atom, and at 298 K an entropy of 29.7 and a heat capacity of 21.9 J/(K·mol of atoms).", "The dispersion's lines are in the reciprocal axes of the conventional cell, and run from Γ up to the wave that doubles the primitive cell. A point with * is interpolated, which is least sure for the lowest branches, and can make a real mode imaginary, or an imaginary one real. At ζ = 0 the longitudinal modes have their shift for that direction.", "The remaining notes are on the crystal's structure and ground state.", "The crystal lies 135 meV per atom above another structure of this formula, one from the Materials Project in space group C2/c."]}, "run_times": {"this_property": ["Our DFT code, r²SCAN single point (14 atoms, 128 k-points): 14 s on 4 vCPUs (AMD EPYC).", "Our DFT code, r²SCAN single point, 97 runs: from 6 s (14 atoms, 128 k-points) to 93 s (28 atoms, 64 k-points) on 16 vCPUs, summing to 27 min.", "Our DFT code, r²SCAN DFPT permittivity and Born charges with their ground state (14 atoms, 4×4×4 k-mesh, further k-points of its own for the field's response): 50 s on 16 vCPUs (Intel Xeon).", "phonopy, phonon spectrum and thermal properties from given force constants (14 atoms): 11 s on 4 vCPUs (Intel Xeon).", "phonopy, phonon spectrum and thermal properties from given force constants (14 atoms): 15 s on 1 vCPU (Intel Xeon).", "phonopy, phonon density of states from given force constants (14 atoms): 6 s on 1 vCPU (Intel Xeon).", "phonopy, phonon dispersion from given force constants (14 atoms): 1 s on 1 vCPU (Intel Xeon).", "Together these used 7.5 vCPU-hours."]}}